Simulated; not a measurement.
{"formula": "ErScS3", "space_group": "Pnma", "property": "effective masses", "method": {"name": "r²SCAN without spin–orbit coupling or phonons, as the bare bands' conductivity masses, averaged over each edge's carriers at 300 K", "program": "Our DFT code and BoltzTraP2 26.3.1", "known_error": "We have no test with 4f electrons in the core, and in our tests against HSE06 with spin–orbit coupling, r²SCAN's mean masses were 8% off for the electrons of 12 semiconductors and 13% off for the holes of nine, which were mostly too light."}, "notes": ["A carrier's mass is the harmonic mean over directions.", "The distance to the next band is the least at one k-point, among the states within 0.1 eV of the edge.", "Real 4f levels, which are left out, can lie within the gap, and then take the place of a band edge.", "Coordinates of k are in the reciprocal axes of the conventional cell.", "The remaining notes are on the crystal's structure and ground state.", "Er is calculated as trivalent, with its 4f electrons held in the core, so their moment and levels are left out. Its PAW file is pslibrary's, regenerated with an added f projector that was set by agreement with VASP.", "The gap in r²SCAN is usually too narrow, but the 4f levels that are left out, above all Pr's and Tb's, can really lie inside a wide gap, and make the real one narrower still."], "values": {"electron_mass_mₑ": 1.1, "electron_masses_by_direction_mₑ": {"along c": 0.82, "along b": 1.2, "along a": 1.9}, "electron_density_of_states_mass_mₑ": 2.0, "effective_density_of_conduction_states_at_300_K_per_cm3": 7.1e+19, "conduction_bottom_at": "zone-boundary point k = (0.5, 0, 0.5)", "distance_to_the_next_conduction_band_eV": 0.0, "hole_mass_mₑ": 0.64, "hole_masses_by_direction_mₑ": {"along b": 0.29, "along c": 1.4, "along a": 2.2}, "hole_density_of_states_mass_mₑ": 0.87, "effective_density_of_valence_states_at_300_K_per_cm3": 2.1e+19, "valence_top_at": "Γ", "distance_to_the_next_valence_band_eV": 0.1}, "structure": {"cell": {"a": 6.953, "b": 9.512, "c": 6.338}, "sites": [["Er", "4c", 0.101, 0.25, 0.458], ["Sc", "4a", 0, 0, 0], ["S", "4c", 0.4492, 0.25, 0.6483], ["S", "8d", 0.184, 0.5733, 0.676]], "relaxed_in": "r²SCAN", "starting_structure": "a calculated one from the Materials Project"}, "ground_state": {"method": "r²SCAN", "program": "our DFT code", "energy_above_hull_meV_per_atom": 16, "magnetic_order_without_4f_moments": "none"}, "notes_on_the_results": {"notes": ["Two bands meet at the conduction bottom.", "The remaining notes are on the crystal's structure and ground state.", "The crystal's relaxation began in space group Pna2_1 with 20 atoms in the primitive cell, and ended within 0.03 Å of the higher symmetry of space group Pnma."]}, "run_times": {"this_property": ["Our DFT code, r²SCAN single point with band energies, 6 runs (20 atoms, 24 k-points): from 12 s (bands at 36 k-points) to 32 s (bands at 320 k-points) on 16 vCPUs (AMD EPYC), summing to 2.3 min.", "BoltzTraP2, band interpolation and Boltzmann transport (20 atoms, 7 bands, 627 irreducible k-points): 19 s on 4 vCPUs (AMD EPYC).", "Together these used 39 vCPU-minutes."]}}